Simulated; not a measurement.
{"material": "amorphous As₃₈Ge₂₇Se₃₅", "family": "infrared chalcogenide glasses", "design": {"base": "Se", "second": "Ge", "second_percent": 27, "third": "As", "third_percent": 38, "fourth": null, "fourth_percent": 0}, "nominal_atomic_percent": {"As": 38.0, "Ge": 27.0, "Se": 35.0}, "method": "One cell of this glass, which learned potentials quenched from the melt and DFT then relaxed. One cell's values scatter about the glass's. The melts were cooled under a load, which was chosen to bring six trial glasses near their measured densities. So fast a quench leaves more disorder than a real glass has, and the composition may really crystallise or unmix. VASP then calculated the cells in r²SCAN+rVV10 at one k-point, without spin. A cell counts as relaxed if no force is over 0.15 eV/Å. A learned potential proposes how the ions follow a strain or a field, and directions in which it slides are pinned. That can leave one cell's modulus a fifth too high. The moduli are Voigt's averages, an upper bound. Neighbours are counted within 0.4 Å of the sum of their covalent radii but not across four-membered rings, and their means are over the atoms. The mean bond length averages each kind of bond's median. The formation energy is from the elements' crystals and molecules, whose runs had their own cutoff and k-meshes, with no correction. The electrons' responses are plain r²SCAN's. The spectrum is of independent electrons on a finer mesh, with the empty bands raised by HSE06's shift. Tauc's line is fitted where α is 100,000 to 400,000 per cm. The index is at 1550 nm, from that spectrum alone. The index leaves out the defects' absorption, below the Tauc gap or under 0.25 eV in r²SCAN. A nearly gapless cell's index can be a fifth from the others'.", "check_against_measurements": {"summary": "Against measurements on chalcogenide films and glasses, this method's mean error, and its root-mean-square error in a change, were: density 3% low and 4% (32 cases, and 1 with no value); Young's modulus 14% low and 20% (32 cases); index 7% high and 11% (18 cases); dielectric constant κ 4% high and 24% (8 cases, and 2 with no value); Tauc gap 22% low and 29% (27 cases). Over amorphous materials of all sorts, they were 1% high and 2% for 50 bond lengths, and 1% high and 13% for 53 coordination numbers. Between like materials the Tauc gap did no better than predicting no change. There were too few cases to judge dielectric constant κ. No formation energy or thermal conductivity was compared.", "properties": {"density": {"bar": "met", "least_change_taken_as_resolved": "10%"}, "Young's modulus": {"bar": "missed, with an error in a change of 20%, against a bar of 13% and 44% for predicting no change", "least_change_taken_as_resolved": "22%"}, "refractive index": {"bar": "missed, with an error in a change of 11%, against a bar of 3.5% and 22% for predicting no change", "least_change_taken_as_resolved": "13%"}, "mean bond length": {"bar": "missed, with an error in a change of 2.7% among films, against a bar of 2% and 22% for predicting no change", "least_change_taken_as_resolved": "4%"}, "mean coordination number": {"bar": "missed, with an error in a change of 13% (15% among films), against a bar of 10% and 69% for predicting no change", "least_change_taken_as_resolved": "17%"}}, "failed": {"Tauc gap, between like materials": "an error in a change of 29%, against a bar of 9% and 24% for predicting no change"}}, "atoms_in_the_cell": {"As": 38, "Ge": 27, "Se": 35}, "density_g_per_cm3": 4.615, "youngs_modulus_gpa": 25.248, "mean_coordination": 2.88, "mean_bond_length_angstrom": 2.437, "formation_energy_ev_per_atom": -0.063, "static_dielectric_constant": 11.918, "refractive_index": 3.14, "tauc_gap_ev": 1.263, "bulk_modulus_gpa": 19.784, "shear_modulus_gpa": 9.806, "electronic_dielectric_constant": 8.97, "hse06_gap_between_levels_at_gamma_ev": 0.962, "failures": [], "structure_from_the_learned_potential": {"cubic_cell_side_angstrom": 13.96, "positions_angstrom": {"As": [[12.058, 11.929, 10.288], [12.569, 4.383, 11.845], [5.894, 9.369, 4.088], [5.433, 5.632, 7.69], [10.892, 9.024, 7.646], [11.201, 0.267, 4.978], [7.401, 1.916, 12.277], [3.002, 5.64, 8.23], [11.908, 8.928, 2.994], [12.87, 3.01, 9.763], [13.71, 13.025, 6.947], [4.007, 7.866, 4.637], [1.449, 0.937, 11.755], [8.285, 5.595, 11.379], [12.91, 10.683, 4.387], [1.031, 4.534, 12.341], [12.172, 6.252, 10.246], [9.732, 11.083, 7.116], [13.717, 7.359, 3.511], [2.292, 13.632, 4.963], [6.739, 10.408, 6.187], [6.55, 8.778, 11.612], [1.626, 0.677, 7.099], [0.657, 2.433, 13.616], [5.712, 13.157, 3.293], [11.526, 0.685, 11.992], [11.181, 2.145, 13.955], [3.899, 10.907, 9.445], [12.16, 9.502, 9.796], [5.546, 12.322, 10.596], [11.888, 0.637, 7.335], [0.3, 12.205, 9.179], [2.758, 11.315, 5.678], [7.481, 10.818, 10.59], [9.111, 3.61, 12.818], [4.838, 5.627, 5.29], [3.923, 1.293, 12.139], [0.381, 9.785, 8.569]], "Ge": [[5.096, 11.786, 12.97], [8.44, 12.051, 12.469], [11.635, 12.772, 13.692], [13.737, 11.597, 0.707], [2.758, 5.391, 2.022], [9.437, 6.519, 0.735], [3.182, 12.526, 0.358], [4.623, 0.32, 5.173], [10.845, 11.805, 5.037], [10.676, 12.825, 8.504], [6.947, 3.136, 4.689], [3.032, 2.244, 0.237], [13.037, 9.44, 6.505], [9.126, 0.25, 11.525], [12.253, 5.401, 3.092], [10.577, 4.182, 6.479], [4.467, 3.363, 10.881], [1.724, 8.447, 13.442], [9.796, 8.153, 4.219], [4.717, 11.526, 7.177], [1.004, 2.587, 3.828], [4.29, 11.184, 3.734], [7.463, 12.374, 4.797], [4.923, 8.684, 9.816], [9.988, 5.237, 9.69], [3.359, 6.86, 10.327], [8.771, 0.597, 5.099]], "Se": [[2.764, 10.754, 1.886], [0.949, 5.888, 0.43], [0.605, 2.664, 6.296], [8.269, 2.451, 6.598], [6.703, 2.787, 10.141], [13.475, 9.596, 13.306], [9.175, 5.832, 7.581], [3.0, 0.432, 1.764], [12.629, 3.086, 3.118], [4.638, 2.656, 5.012], [1.804, 4.908, 4.085], [10.468, 2.886, 9.526], [8.639, 13.842, 9.23], [11.734, 6.011, 0.838], [4.511, 5.512, 11.933], [6.922, 12.572, 0.269], [7.006, 5.464, 4.282], [4.9, 9.424, 13.234], [10.437, 0.264, 1.288], [1.344, 12.603, 12.738], [9.172, 11.452, 3.361], [8.074, 1.785, 3.107], [6.132, 7.928, 7.904], [13.219, 5.017, 8.434], [1.308, 7.694, 11.106], [5.376, 13.804, 7.381], [10.25, 10.84, 13.277], [2.965, 3.392, 9.042], [4.4, 3.905, 1.202], [8.069, 4.554, 0.777], [10.2, 5.593, 4.257], [0.009, 7.333, 5.908], [9.652, 7.255, 12.401], [4.059, 7.359, 2.263], [8.466, 8.129, 2.094]]}}, "structure_relaxed_by_dft": {"cubic_cell_side_angstrom": 13.967, "positions_angstrom": {"As": [[12.197, 11.977, 10.272], [12.56, 4.393, 11.834], [5.863, 9.388, 4.059], [5.407, 5.638, 7.751], [11.008, 9.042, 7.711], [11.164, 0.249, 4.934], [7.4, 1.848, 12.318], [2.964, 5.668, 8.258], [11.911, 8.947, 2.992], [12.95, 3.082, 9.699], [13.693, 13.066, 6.855], [3.989, 7.884, 4.665], [1.436, 0.957, 11.729], [8.292, 5.471, 11.448], [12.943, 10.702, 4.373], [1.031, 4.546, 12.358], [12.119, 6.305, 10.272], [9.773, 11.03, 7.118], [13.76, 7.393, 3.428], [2.291, 13.693, 4.973], [6.684, 10.402, 6.153], [6.558, 8.806, 11.618], [1.597, 0.713, 7.111], [0.66, 2.43, 13.654], [5.693, 13.189, 3.247], [11.565, 0.647, 11.968], [11.164, 2.113, 13.945], [3.839, 10.936, 9.461], [12.312, 9.544, 9.82], [5.528, 12.352, 10.594], [11.861, 0.66, 7.271], [0.376, 12.245, 9.074], [2.706, 11.368, 5.65], [7.44, 10.836, 10.551], [9.111, 3.552, 12.902], [4.858, 5.664, 5.335], [3.902, 1.273, 12.164], [0.534, 9.804, 8.535]], "Ge": [[5.102, 11.805, 12.978], [8.476, 12.015, 12.436], [11.644, 12.737, 13.678], [13.761, 11.639, 0.792], [2.78, 5.391, 2.059], [9.417, 6.534, 0.757], [3.155, 12.521, 0.353], [4.638, 0.338, 5.153], [10.857, 11.779, 5.018], [10.725, 12.803, 8.484], [6.936, 3.121, 4.753], [3.019, 2.199, 0.274], [13.121, 9.456, 6.496], [9.155, 0.216, 11.506], [12.286, 5.443, 3.065], [10.769, 4.314, 6.507], [4.454, 3.344, 10.882], [1.748, 8.404, 13.52], [9.783, 8.234, 4.26], [4.667, 11.518, 7.168], [1.001, 2.604, 3.805], [4.261, 11.215, 3.684], [7.463, 12.36, 4.755], [4.868, 8.714, 9.862], [9.982, 5.191, 9.698], [3.318, 6.859, 10.386], [8.744, 0.562, 5.094]], "Se": [[2.748, 10.69, 1.837], [0.926, 5.848, 0.496], [0.595, 2.714, 6.286], [8.218, 2.348, 6.635], [6.71, 2.745, 10.18], [13.528, 9.638, 13.407], [9.169, 5.807, 7.592], [2.789, 0.383, 1.801], [12.623, 3.123, 3.073], [4.604, 2.671, 5.031], [1.82, 4.906, 4.124], [10.543, 2.863, 9.48], [8.66, 13.835, 9.206], [11.718, 6.089, 0.802], [4.48, 5.477, 11.976], [6.976, 12.576, 0.241], [7.035, 5.47, 4.377], [4.952, 9.439, 13.297], [10.345, 0.248, 1.216], [1.321, 12.609, 12.686], [9.177, 11.414, 3.322], [8.009, 1.781, 3.118], [6.02, 7.967, 7.901], [13.17, 5.13, 8.388], [1.244, 7.647, 11.19], [5.394, 13.786, 7.355], [10.299, 10.779, 13.193], [2.952, 3.397, 9.031], [4.383, 3.835, 1.271], [8.072, 4.564, 0.834], [10.306, 5.703, 4.346], [0.112, 7.363, 5.835], [9.626, 7.211, 12.381], [4.124, 7.33, 2.298], [8.426, 8.106, 2.121]]}}, "run_times": ["melt and quench on a learned NEP in LAMMPS, and an anneal on PET-MAD-S 1.6, 6 runs (100 atoms): 946 to 1,422 s each on 4 vCPUs (AMD EPYC).", "r²SCAN+rVV10 relaxation in VASP, 6 runs (100 atoms): 298 to 842 s each on 16 vCPUs (AMD EPYC, Intel Xeon).", "r²SCAN response to a field in VASP, 4 runs (100 atoms): 1,530 to 2,352 s each on 16 vCPUs (AMD EPYC).", "r²SCAN+rVV10 force constants in VASP, 4 runs (100 atoms): 448 to 685 s each on 16 vCPUs (AMD EPYC, Intel Xeon).", "r²SCAN+rVV10 elastic constants in VASP, 6 runs (100 atoms): 498 to 1,169 s each on 16 vCPUs (AMD EPYC).", "HSE06 levels in VASP, 4 runs (100 atoms): 92 to 198 s each on 16 vCPUs (AMD EPYC, Intel Xeon).", "r²SCAN optical spectrum in VASP, 4 runs (100 atoms): 435 to 594 s each on 16 vCPUs (AMD EPYC, Intel Xeon)."]}